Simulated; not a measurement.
{"formula": "FrTl4F5", "space_group": "C2/m", "property": "spin–orbit splittings at the band edges", "method": {"name": "r²SCAN with spin–orbit coupling", "program": "dft", "known_error": "In our tests on 11 semiconductors with no atom heavier than tellurium, r²SCAN's split-off energies were typically 5% under the measured ones (in Carrier and Wei, arXiv:cond-mat/0403409), while its gaps are usually too narrow, and its spin splittings have had only one test against measurement (Sakano et al., arXiv:1205.3005)."}, "notes": ["The bands, and so the gap, were made self-consistent with spin–orbit coupling, with no atom moved.", "The crystal has an inversion, which with time reversal keeps every level twofold, so no band's spins are split.", "Coordinates of k are in the reciprocal axes of the conventional cell.", "The remaining notes are on the crystal's structure and ground state.", "Nearly all the compounds of Fr from which the hull is built are copies of like elements' compounds, so a missing competing phase is likelier than usual.", "Without spin–orbit coupling, the gap in r²SCAN of a halide of Tl or Pb is typically about 10% too narrow.", "With spin–orbit coupling a gap in r²SCAN is usually too narrow, so it needn't be nearer the real one than the gap without."], "values": {"r²SCAN_gap_without_the_coupling_eV": 3.37, "r²SCAN_gap_with_the_coupling_eV": 3.2, "valence_top_at": "zone-boundary point k = (0.5, 0.5, −0.5)", "conduction_bottom_at": "near k = (0.01, 0, 0.16)", "valence_spin_splitting_meV": 0, "valence_spin_splitting_coefficient_α_eV_Å": 0, "conduction_spin_splitting_meV": 0, "conduction_spin_splitting_coefficient_α_eV_Å": 0}, "structure": {"cell": {"a": 13.44, "b": 4.014, "c": 9.852, "beta": 119.2}, "sites": [["Fr", "2a", 0, 0, 0], ["Tl", "4i", 0.1934, 0, 0.7937], ["Tl", "4i", 0.3948, 0, 0.585], ["F", "2c", 0, 0, 0.5], ["F", "4i", 0.2087, 0, 0.3319], ["F", "4i", 0.3718, 0, 0.0887]], "relaxed_in": "r²SCAN", "starting_structure": "a guess, made by putting other elements into another crystal's structure, with its cell estimated from like compounds, by learned potentials and a fit to DFT's volumes"}, "ground_state": {"method": "r²SCAN", "program": "dft", "energy_above_hull_meV_per_atom": 53, "magnetic_order": "none"}, "notes_on_the_results": {"notes": ["Without the coupling, neither edge is a threefold level that lies clear of the other bands, so no split-off energy is given."]}, "run_times": {"this_property": ["r²SCAN+SOC single point with band energies (10 atoms, 48 k-points, with a search for the band edges over many further k-points): 2.8 min on 16 vCPUs (Intel Xeon)."]}}